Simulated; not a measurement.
{"formula": "NiPt2", "space_group": "I4_1/amd", "property": "magnetic ground state among collinear orders", "method": {"name": "r²SCAN", "program": "dft", "known_error": "On metals of V to Ni other than oxides and halides in our tests, it told rightly whether a magnet has a net moment or is an antiferromagnet in 82 of 96, made strong magnets' net moments 14% too large on average, and gave moments to 13 of 22 that have no magnetic order. Its competing phases and elements may have used any of our builds. Put on one zero, their energies agreed within 0.13 meV per atom in nine of ten, but about one magnetic run in fifty ended in another state."}, "notes": ["The moments are spins alone, and a site's is that within a sphere whose radius is about 0.4 of its atom's shortest bond.", "A label such as Pt1 counts that element's sites, in the structure's order.", "The values with spin–orbit coupling rest on a further run, with no atom moved and the spins started along c. All the others leave it out.", "Moments that are too large can reverse the polarisation's sign, as they do in iron.", "In our tests r²SCAN made most magnetic metals' net moments too large, a few by over half. A weak moment can be several times too large, and even a large one may not be real."], "caution": "Some of these results are doubtful; see the notes after them.", "structure": {"origin_choice": 2, "cell": {"a": 3.809, "c": 23.081}, "sites": [["Ni", "8e", 0, 0.25, 0.0401], ["Pt", "4a", 0, 0.75, 0.125], ["Pt", "4b", 0, 0.25, 0.375], ["Pt", "8e", 0, 0.25, 0.2103]], "relaxed_in": "r²SCAN", "starting_structure": "a calculated one from the Alexandria database"}, "values": {"magnetic_order": "ferromagnetic", "kind_of_order_is_decided_in_this_method": true, "net_moment_μB_per_formula_unit": 1.6, "magnetisation_T": 0.45, "site_moments_μB": {"Ni": 1.0, "Pt1": 0.3, "Pt2": 0.26, "Pt3": 0.41}, "spin_polarisation_at_fermi_level_percent": -50, "with_spin_orbit": {"sizes_of_spin_moments_μB": {"Ni": 0.95, "Pt": {"from": 0.23, "to": 0.34}}, "net_spin_moment_μB_per_formula_unit": 1.43}, "without_it_on_the_same_k_points": {"sizes_of_spin_moments_μB": {"Ni": 1.01, "Pt": {"from": 0.26, "to": 0.39}}, "net_spin_moment_μB_per_formula_unit": 1.59}, "list_of_orders": [{"order": "parallel spins", "energy_meV_per_magnetic_atom": 0}, {"order": "spins opposed in half of the Ni–Ni pairs at 2.66 Å, none at 3.81 Å and none of the Ni–Pt3 pairs at 3.93 Å (0.3 μB on only half of the Pt)", "energy_meV_per_magnetic_atom": 30}, {"order": "spins opposed in none of the Ni–Ni pairs at 2.66 Å, none at 3.81 Å and all of the Ni–Pt3 pairs at 3.93 Å", "energy_meV_per_magnetic_atom": 35}]}, "ground_state": {"method": "r²SCAN", "program": "dft", "energy_above_hull_meV_per_atom": 45}, "notes_on_the_results": {"notes": ["By their coarse meshes of k-points, the list's energies can be several meV off.", "The polarisation is averaged over about 0.1 eV, and is negative since it favours the minority spin.", "The crystal lies 45 meV per atom above another structure of this formula, one from Alexandria in space group I4/mmm.", "This is the lowest state found from 16 collinear starts. The list's distances and energies, per Ni, are from rougher runs with fewer k-points, on the structure relaxed from parallel spins. With the two compared states relaxed and with the full k-points, the best other state lies 28 meV per Ni higher. The list leaves out further states, from +46 up."]}}